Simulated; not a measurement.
{"formula": "CuGaSiSe4", "space_group": "I-4", "property": "band gap", "method": {"name": "HSE06, without phonons or spin–orbit coupling, but for the values that name the coupling", "program": "dft", "known_error": "In our tests on 80 compounds of Cu or Ag, HSE06 missed the measured gap by 0.35 eV on average, and was usually too narrow."}, "structure": {"cell": {"a": 5.63, "c": 10.279}, "sites": [["Cu", "2a", 0, 0, 0], ["Ga", "2b", 0, 0, 0.5], ["Si", "2c", 0, 0.5, 0.25], ["Se", "8g", 0.2454, 0.2527, 0.1344]], "relaxed_in": "r²SCAN", "starting_structure": "a calculated one, made by putting other elements into a structure from the Materials Project or the Crystallography Open Database and relaxing it with the learned potential PET-OMat"}, "values": {"band_gap_eV": 2.64, "gap_type": "direct", "valence_top_at": "Γ", "conduction_bottom_at": "Γ", "least_direct_gap_eV": 2.64, "band_gap_with_spin_orbit_eV": 2.58}, "ground_state": {"method": "r²SCAN", "program": "dft", "energy_above_hull_meV_per_atom": 8, "band_gap_eV": 1.88, "magnetic_order": "none"}, "notes_on_the_results": {"notes": ["The gap with spin–orbit coupling is HSE06's, less the 0.06 eV that the coupling takes from the gap in r²SCAN on this structure."]}, "run_times": {"this_property": ["HSE06 single point (7 atoms, 4×4×4 k-mesh): 16 s on 16 vCPUs (AMD EPYC).", "r²SCAN+SOC single point with band energies (7 atoms, 4×4×4 k-mesh, with a search for the band edges over many further k-points): 20 s on 16 vCPUs (AMD EPYC).", "Together these used 9.6 vCPU-minutes.", "Of these, the runs added for a study of the band edges with spin–orbit coupling (methods run: r²SCAN+SOC) used 5.3 vCPU-minutes.", "A calculation may also rest on runs that weren't added for it."]}}